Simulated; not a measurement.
{"property": "core-level binding energies and their shifts (XPS)", "surface": "hydroxylated bixbyite In₂O₃(111), with 3.4 bridging OH per nm²", "species": "What this step leaves on the surface.", "step": "Surface group's replacement, on hydroxylated bixbyite In₂O₃(111), with 3.4 bridging OH per nm²: MeSO₃H replaces a surface OH with O₃SMe, releasing H₂O", "equation": "OH* + MeSO₃H → O₃SMe* + H₂O", "notation": "A star marks what is bound to the surface.", "molecules": ["MeSO₃H, methanesulfonic acid", "H₂O, water"], "structure_from": "r²SCAN+rVV10 in our DFT code relaxed it, after a search with a learned potential. In that functional the step's energy is -1.82 eV, where a negative one is downhill. That doesn't show that the step occurs, and the product may have lower forms.", "series": ["Core levels after a step on several surfaces: MeSO₃H replaces a surface OH with O₃SMe, releasing H₂O, changing the surface", "Core levels after a step on hydroxylated bixbyite In₂O₃(111), with 3.4 bridging OH per nm²: HY replaces a surface OH with Y, releasing H₂O, changing the molecule HY"], "slab": "The slab was cut from the bulk crystal, with 3 trilayers, of which the lowest is held. Water was split on it, at places that were sought with the learned potential PET-MAD and ranked in r²SCAN+rVV10. Its back has the same ending, which is held too. Here its cell has 80 O, 48 In, 14 H, C and S in all, on 1.78 nm², which makes 0.56 of the added species per nm².", "definition": "A binding energy is the energy that takes one electron out of that atom's core shell, with the other electrons relaxed and the nuclei held, as in the main line of an X-ray photoelectron spectrum (XPS). It counts from the clean face's vacuum level, with the substrate's own lines held where they are on the clean face, as spectra are aligned in practice. A measured spectrum counts from the sample's Fermi level, and so lies several eV lower, so it's the distances between the lines here, the substrate's included, that compare with one. A shift is this line less the other, so that a positive one is a higher binding energy. Its initial-state part is the change in the depth of the shell's Kohn–Sham level without a hole, and its final-state part is the rest, which is negative where the hole is better screened. Satellites, multiplets and vibrations are left out.", "method": "Plane-wave PAW DFT in VASP 6.6.1, in r²SCAN, HSE06 and PBEsol, all on that one structure, with a cutoff of 450 eV, real-space projectors, Gaussian smearing of 0.05 eV, the Γ point, and the Coulomb kernel cut off across the vacuum. The PAW files are O, In_d, H, C and S_GW. Each energy is the difference of two self-consistent total energies, with and without the hole (ΔSCF). The hole is spherical and has no spin, and the rest of the core is frozen. The runs have no spin. The electron leaves the slab. Our own classical correction turns the thin slab, with a hole in every cell, into a thick solid with one hole. It treats the hole as a charge in a layered dielectric (after Komsa and Pasquarello, Phys. Rev. Lett. 110, 095505, 2013), whose permittivity is the slab's own answer to a field in r²SCAN. With a hole the bands' fillings are held, with few or no empty bands, so VASP's warnings of too few bands and of their order are expected. The energy is minimised until a step gains under 3 meV, or for at most 16 steps (twice, if those still gain over 30), in PBEsol from the ground state's orbitals, and then in each other functional from the last one's. That aims at the state which grows out of the ground state, though where the hole pulls an empty level down, electrons can drift into it. Charges are Bader's, from critic2, and count the hole's own. They're only a rough guide to a shift, since a hole makes its atom's basin swell, and the border between two atoms of one element moves easily. So a species' gain of Bader electrons overstates what the hole draws from the slab, most of all where its atom is bonded to the surface. A bond here is a distance within about 0.4 Å of the sum of two covalent radii.", "scale": "The calculation gives only differences, so each functional is made to match one measured line of each element, which no shift depends on: O 1s at 539.9 eV in H2O gas (as given by Ozaki et al., 2016); S 2p3/2 at 170.2 eV in H2S gas (as given by Jolly, 1980); C 1s at 290.84 eV in CH4 gas (as given by Wang and Chong, 2025); In 3d5/2 at 443.9 eV from the Fermi level in indium (as given by the X-Ray Data Booklet), with HSE06 made to match r²SCAN on InMe3 gas instead. ", "known_errors": "Our lab check was on OH, water and small molecules on oxides, half of them on TiO₂. r²SCAN missed 14 measured shifts between two lines of one element in one sample by 0.30 eV on average, or 11% of their mean size (HSE06 by 0.31 eV and PBEsol by 0.29 eV), and by 1.1 at most, and had the right sign in 14 of the 14 of 0.2 eV or more. It missed 4 distances between lines of unlike elements by 0.34 eV on average, or 0.16% (HSE06 by 0.26 eV and PBEsol by 0.53 eV), and by 0.5 at most. That met our own marks. It had no case like this one, with such a species on this sort of substrate, so these values' errors may be larger. The scale of In is set in a metallic crystal, and carries over to other materials less well. On such scales r²SCAN's binding energies of gases were off from measurements by -0.1 to +0.1 eV for Sn, -1.2 to -0.3 eV for Ti, -1.1 to -0.3 eV for Cr, +0.3 to +0.4 eV for Fe and +0.2 to +0.9 eV for Co (at most 0.3%), and no other element was tested. A distance between such a line and another element's has that error too, and shifts between like compounds should be surer. On the molecules by which we chose the PAW files, r²SCAN's shifts differed on average from those of all-electron PySCF, whose whole core relaxes, by 0.03 eV for O (2%; 8 molecules; 0.05 eV in the final-state part alone), 0.29 eV for S (6%; 6 molecules; 0.05 eV in the final-state part alone), 0.05 eV for C (1%; 10 molecules; 0.03 eV in the final-state part alone) and 0.04 eV for In (2%; 3 molecules; 0.08 eV in the final-state part alone). In tests on a few insulators and semiconductors, a line moved by 0.03 eV on average and 0.16 at most with the holes twice as far apart, at the same coverage (21 holes, in PBEsol); by 0.03 eV on average and 0.10 at most with a thicker slab (9 holes, in PBEsol); by 0.01 eV on average and 0.08 at most with a finer k-mesh (15 holes, in PBEsol); by 0.03 eV on average and 0.13 at most with a cutoff of 600 eV and exact projectors (9 holes, in r²SCAN). Between our thin slabs of one compound, the distance of the substrate's own lines from each other varies by up to about 0.4 eV (0.7 in SrTiO₃). No shift of a surface species from a free molecule was checked against measurements, and such a one also has the error of the face's vacuum level. The lines are for this coverage, and include the field of the species in the other cells. In three PBEsol tests outside metals, a quarter of the coverage moved a line by 0.14 to 0.37 eV, or 14 to 27% of the species' change to the vacuum level. A line also depends on its structure: bonds 0.02 Å shorter moved one molecule's Hf 4f by 0.22 eV.", "substrate": {"about": "Its own lines are of a hole on one atom near the clean slab's middle, which is only 4 Å under its outermost atoms, moved by their initial-state shifts to the mean of that element's atoms there.", "binding_energy_eV": {"In 3d5/2": {"r²SCAN": 448.24, "HSE06": 448.26, "PBEsol": 448.19}, "O 1s": {"r²SCAN": 533.87, "HSE06": 533.83, "PBEsol": 534.06}}, "standard_deviation_of_those_atoms'_levels_in_r²SCAN_eV": {"In": 0.26, "O": 0.22}, "electronic_permittivity_in_the_slab's_middle_in_r²SCAN": 4.3, "change_of_the_vacuum_level_from_the_clean_face's_in_r²SCAN_eV": -0.25}, "lines": [{"line": "O 1s", "atom": "O1", "which_is": "O in CH3O3S, bonded to S, and to In of the surface", "atoms_like_it_with_itself": 3, "bond_lengths_ang": {"S": [1.46], "surface In": [2.33]}, "height_over_the_clean_face's_outermost_heavy_atom_ang": 0.5, "binding_energy_eV": {"r²SCAN": 536.85, "HSE06": 536.85, "PBEsol": 536.82}, "shifts": [{"from": "the substrate's own line", "eV": {"r²SCAN": 2.98, "HSE06": 3.02, "PBEsol": 2.76}, "initial-state_part_in_r²SCAN_eV": 1.51, "final-state_part_in_r²SCAN_eV": 1.47}, {"from": "free MeSO3H's O bonded to S", "eV": {"r²SCAN": -1.59, "HSE06": -1.6, "PBEsol": -1.7}, "initial-state_part_in_r²SCAN_eV": 0.04, "final-state_part_in_r²SCAN_eV": -1.63}], "in_r²SCAN": {"bader_charge_without_and_with_the_hole_e": [-1.36, -0.78], "species'_gain_of_bader_electrons_with_the_hole": 0.17, "range_of_the_like_atoms'_initial-state_shifts_from_this_one_eV": [-0.01, 0.09], "correction_for_the_hole's_images_already_included_eV": 1.96}}, {"line": "S 2p3/2", "atom": "S2", "which_is": "S in CH3O3S, bonded to 3 O and C", "atoms_like_it_with_itself": 1, "bond_lengths_ang": {"O": [1.46, 1.46, 1.47], "C": [1.76]}, "height_over_the_clean_face's_outermost_heavy_atom_ang": 1.1, "binding_energy_eV": {"r²SCAN": 173.3, "HSE06": 173.5, "PBEsol": 172.89}, "shifts": [{"from": "free MeSO3H's S bonded to 3 O and C", "eV": {"r²SCAN": -1.56, "HSE06": -1.58, "PBEsol": -1.66}, "initial-state_part_in_r²SCAN_eV": -0.07, "final-state_part_in_r²SCAN_eV": -1.49}], "in_r²SCAN": {"bader_charge_without_and_with_the_hole_e": [3.24, 2.41], "species'_gain_of_bader_electrons_with_the_hole": 0.18, "correction_for_the_hole's_images_already_included_eV": 2.01}}, {"line": "C 1s", "atom": "C3", "which_is": "C in CH3O3S, bonded to 3 H and S", "atoms_like_it_with_itself": 1, "bond_lengths_ang": {"H": [1.09, 1.09, 1.09], "S": [1.76]}, "height_over_the_clean_face's_outermost_heavy_atom_ang": 2.8, "binding_energy_eV": {"r²SCAN": 290.85, "HSE06": 290.92, "PBEsol": 290.76}, "shifts": [{"from": "free MeSO3H's C bonded to 3 H and S", "eV": {"r²SCAN": -1.28, "HSE06": -1.28, "PBEsol": -1.34}, "initial-state_part_in_r²SCAN_eV": -0.2, "final-state_part_in_r²SCAN_eV": -1.08}], "in_r²SCAN": {"bader_charge_without_and_with_the_hole_e": [-0.14, -1.16], "species'_gain_of_bader_electrons_with_the_hole": 0.15, "correction_for_the_hole's_images_already_included_eV": 2.2}}, {"line": "In 3d5/2", "atom": "In4", "which_is": "surface In bonded to 5 O, and to O of the species", "atoms_like_it_with_itself": 3, "bond_lengths_ang": {"O": [2.11, 2.12, 2.2, 2.24, 2.25], "species O": [2.33]}, "height_over_the_clean_face's_outermost_heavy_atom_ang": -1.7, "binding_energy_eV": {"r²SCAN": 448.62, "HSE06": 448.64, "PBEsol": 448.55}, "shifts": [{"from": "the substrate's own line", "eV": {"r²SCAN": 0.38, "HSE06": 0.38, "PBEsol": 0.36}, "initial-state_part_in_r²SCAN_eV": 0.29, "final-state_part_in_r²SCAN_eV": 0.09}], "in_r²SCAN": {"bader_charge_without_and_with_the_hole_e": [1.94, 2.37], "range_of_the_like_atoms'_initial-state_shifts_from_this_one_eV": [-0.16, 0.15], "correction_for_the_hole's_images_already_included_eV": 1.71}}], "agreement_of_the_functionals": {"shifts_whose_sign_they_agree_on": 5, "shifts_whose_sign_they_disagree_on": 0, "their_mean_span": "0.11 eV, or 7% of the shifts' mean size"}, "clean_face's_top_atoms'_binding_energies_in_r²SCAN_eV": ["O bonded to H and 2 In, 0.0 Å deep: 535.39", "In bonded to 6 O, 1.2 Å deep: 448.66", "O bonded to H and 3 In, 0.3 Å deep: 536.43", "O bonded to 3 In, 0.8 Å deep: 533.67", "In bonded to 5 O, 1.3 Å deep: 448.44", "O bonded to 4 In, 2.2 Å deep: 533.57", "O bonded to 4 In, 1.9 Å deep: 534.00", "In bonded to 5 O, 1.7 Å deep: 448.78"], "structure": {"about": "In Å, with z along the outward normal. The atoms with lines are numbered, and the rest of the species and the slab's nearest atoms follow.", "cell_ang": [[14.324, 0.0, 0.0], [-7.162, 12.405, 0.0], [0.0, 0.0, 23.0]], "atoms": ["O1 0.00 0.00 0.00", "S2 -0.02 1.37 0.51", "C3 -0.08 1.24 2.26", "In4 0.21 -0.70 -2.21", "O -1.22 2.13 0.13", "O 1.22 2.11 0.21", "H 0.80 0.69 2.59", "H -0.99 0.70 2.53", "H -0.09 2.24 2.68", "O 1.96 -1.69 -1.54", "O -1.54 0.44 -2.48", "O -0.38 -2.81 -2.42", "O 0.02 -0.78 -4.44", "O 1.74 0.86 -2.73", "In -1.91 2.66 -1.97", "In 1.94 2.80 -1.87", "H 3.62 1.59 0.05", "O 3.70 1.64 -0.91", "O -3.77 1.78 -1.48", "O -2.03 4.75 -1.38", "O 1.89 4.88 -1.29", "O 0.04 3.32 -2.59", "In 3.51 -0.41 -2.14", "In 1.70 0.51 -4.92", "In 1.63 -3.74 -1.93", "In -0.08 -2.87 -4.78", "In -1.61 0.67 -4.77"]}, "run_times": ["the ground state of a slab in VASP, in PBEsol and then r²SCAN and then HSE06, with its answer to a field (144 atoms): 3,868 s on 16 vCPUs (AMD EPYC).", "a core hole of a slab in VASP, in PBEsol and then r²SCAN and then HSE06, 4 runs (144 atoms): 1,951 to 3,259 s each on 16 vCPUs (AMD EPYC, Intel Xeon)."]}